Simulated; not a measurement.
{"material": "amorphous SiO₂/largely crystalline HfO₂ with an oxide layer of 50% B and 50% Ra", "family": "dipole layers between amorphous silica and largely crystalline hafnia", "design": {"dopant": "Ra", "codopant": "B", "share": 50}, "added_cations_1e14_per_cm2": {"B": 3.63, "Ra": 3.63}, "method": "Learned potentials made this structure. NEP89 quenched the two films, and PET-MAD relaxed them, and then, with every mass set to 25 u, melted the middle of the stack at 5000 K, held it at 3200 K for 4.5 ps, cooled it to 1400 K in 9 ps and then to 100 K, and relaxed it. r²SCAN at 500 eV (PAW, Γ point, dipole correction) then relaxed it for up to 12 steps, towards 0.12 eV/Å. Atoms tagged 0 stayed where the potentials put them, and those tagged 2 moved as one body. The undoped stacks' and crystalline oxides' values were calculated beforehand in the DFT code, with the same PAW files. A threshold shift is the vacuum step of a blank, which is the same stack with a layer of HfO₂, less this stack's.", "check_against_measurements": "This method missed its check: for six elements, differences between mean shifts were 0.32 V off, where 0.25 was allowed and predicting no change gives 0.44. That supports a large change's direction, and not its size. The other quantities are unchecked. No measured shift was compared for B. No measured shift was compared for Ra.", "limits": "There is no silicon channel, gate metal or fixed charge, and the layer was put at the interface by hand. The potentials have no explicit long-range electrostatics. PET-MAD's energies favour large dipoles more than r²SCAN's do, so it probably exaggerates differences between layers. The slab's free faces can set its gap. The melt's height is fixed by an assumed volume for each oxide, which the added thickness mostly repeats.", "note": "This is one small glass. Its step scatters from glass to glass by 0.6 to 1.2 V, depending on the layer, so only the mean of many is a prediction. A state's shares are as the DFT code divides it among the atoms, and another division would give other shares.", "zero_of_the_shifts": "The blank only adds HfO₂ to HfO₂, which should shift nothing, yet its vacuum step lies 0.26 ± 0.05 V from that of the stack with no layer, for an unknown cause. So the zero of these shifts is unsure by about that much, and those from the blank were mostly more negative than the measured ones.", "threshold_shift_of_all_cells_V": {"mean": -0.933, "standard_error": 0.08, "cells": 128, "mean_from_the_stack_with_no_layer": -0.669}, "r2SCAN": {"vacuum_step_hafnia_less_silica_eV": -0.398, "slab_gap_eV": 4.34, "highest_filled_state_shares": {"O": 0.93, "Si": 0.0, "Hf": 0.05, "Ra": 0.02, "B": 0.0}, "lowest_empty_state_shares": {"O": 0.61, "Si": 0.37, "Hf": 0.01, "Ra": 0.01, "B": 0.0}, "threshold_shift_V": -0.869, "largest_force_left_eV_per_angstrom": 0.066, "dopants": {"B": {"effective_coordination_number": 3.19, "oxygen_bond_angstrom": 1.397, "share_of_its_oxygens_on_Si": 0.45, "share_of_its_oxygens_on_Hf": 0.27}, "Ra": {"effective_coordination_number": 6.52, "oxygen_bond_angstrom": 2.795, "share_of_its_oxygens_on_Si": 0.19, "share_of_its_oxygens_on_Hf": 0.71}}, "Si_O_Si_bridges": 45, "oxygens_on_one_Si": 6, "O_O_bonds": 0}, "structure_from_the_learned_potentials": {"cell_angstrom": [10.5, 10.5, 29.0], "elements": "O O Si O O O O O O Si Si O Si Si Si O O O Si O O O Si O O O Si Si O O Si O O O Si O Si O O Si O O O O O Si O Si O Si Si O O Si Si Si O O O O O Si O O O O Si Si O O O O Hf O O Hf Hf O O Hf O O O Hf O O O O O O O O O Hf O O O Hf Hf O O Hf O Hf O O Hf O Hf O Hf O O O Hf O Hf Hf O O O O O Hf Hf O Hf Hf Hf Hf O O O O O O Hf O O O O Hf O O Ra Ra O O O O O O Ra O O O B B B B O Ra", "tags": "011110111000001011111011111000010110111000100010011000110110111011010101211221211111222112112222112221111222212121111222221121121111112211222222111111111111111111", "positions_angstrom": [[4.499, 5.243, 7.902], [2.142, 2.416, 9.23], [6.29, 3.888, 11.516], [4.49, 6.076, 14.219], [4.136, 7.536, 11.963], [5.368, 9.921, 7.731], [7.59, 4.44, 12.219], [7.656, 10.495, 11.542], [0.02, 7.096, 9.36], [0.792, 3.009, 8.552], [7.914, 2.068, 6.278], [8.447, 5.785, 8.411], [2.76, 0.124, 5.537], [0.438, 2.083, 5.767], [8.914, 6.936, 9.512], [2.792, 8.955, 5.124], [0.677, 5.381, 11.161], [8.507, 8.545, 9.867], [1.077, 6.797, 10.552], [8.435, 6.248, 10.877], [10.213, 10.002, 11.628], [0.823, 3.657, 5.382], [3.9, 7.658, 10.31], [6.072, 1.016, 9.715], [6.553, 6.946, 12.834], [9.789, 3.603, 12.554], [3.621, 0.619, 12.279], [3.788, 9.513, 7.925], [1.086, 4.467, 7.833], [6.609, 2.054, 5.272], [2.963, 7.455, 5.955], [2.542, 6.88, 9.928], [4.731, 3.863, 5.647], [6.302, 2.305, 11.925], [4.822, 5.07, 9.454], [4.02, 1.155, 5.119], [2.823, 2.957, 10.57], [1.052, 7.84, 11.783], [5.099, 6.636, 9.867], [8.201, 5.135, 6.954], [9.337, 1.757, 5.524], [6.716, 5.608, 6.385], [3.756, 1.813, 11.192], [8.079, 3.522, 6.982], [2.84, 0.066, 7.156], [6.01, 0.874, 8.147], [6.124, 4.168, 9.911], [5.057, 2.26, 5.805], [9.622, 5.495, 6.184], [0.258, 3.84, 11.315], [6.29, 0.816, 11.272], [3.342, 8.028, 7.432], [1.396, 0.926, 5.077], [5.08, 5.308, 6.372], [1.003, 9.325, 12.399], [8.114, 6.659, 12.4], [7.493, 1.018, 7.468], [2.34, 10.173, 12.009], [5.094, 4.846, 12.134], [1.676, 6.366, 5.972], [3.564, 4.32, 10.15], [5.037, 6.384, 12.715], [10.28, 3.255, 9.827], [4.261, 6.503, 5.574], [3.82, 9.137, 9.592], [8.605, 8.232, 12.536], [0.707, 5.04, 6.321], [8.758, 9.313, 11.317], [0.707, 1.94, 7.349], [5.91, 8.407, 16.588], [5.08, 1.998, 7.418], [5.117, 10.421, 12.005], [9.023, 4.771, 22.384], [5.55, 10.187, 20.291], [7.168, 10.458, 18.234], [3.771, 2.184, 23.489], [7.271, 2.185, 23.491], [3.375, 4.879, 18.1], [5.52, 6.133, 23.864], [1.829, 9.113, 18.319], [1.936, 10.223, 20.211], [7.651, 7.954, 18.915], [3.916, 3.822, 14.844], [9.009, 9.359, 18.316], [0.267, 8.907, 22.108], [9.024, 3.328, 23.913], [3.771, 8.906, 22.105], [0.235, 5.051, 18.234], [8.859, 9.328, 16.382], [3.775, 6.185, 21.906], [3.268, 2.157, 17.099], [5.382, 2.105, 19.537], [7.265, 8.905, 22.106], [9.016, 10.019, 22.391], [7.269, 6.186, 21.906], [9.017, 0.885, 23.864], [1.962, 4.986, 20.307], [0.486, 6.317, 19.758], [5.519, 10.023, 22.394], [7.276, 3.656, 22.098], [2.02, 3.326, 23.907], [0.29, 1.243, 19.827], [7.582, 5.21, 18.139], [9.058, 3.835, 18.811], [9.038, 5.376, 20.258], [0.272, 6.187, 21.904], [5.524, 4.773, 22.382], [5.52, 0.888, 23.87], [0.268, 7.43, 23.494], [9.029, 10.4, 20.18], [3.77, 7.431, 23.494], [0.296, 10.492, 18.203], [9.015, 8.574, 23.918], [5.529, 4.943, 20.252], [2.674, 2.265, 15.258], [2.319, 7.386, 19.323], [7.068, 6.241, 19.779], [0.27, 2.183, 23.488], [2.019, 6.131, 23.86], [3.774, 3.655, 22.096], [2.019, 0.884, 23.861], [0.267, 0.936, 21.905], [5.242, 7.274, 19.353], [7.259, 1.282, 19.775], [7.266, 7.43, 23.495], [10.464, 7.953, 18.693], [1.836, 3.554, 17.941], [2.019, 10.018, 22.389], [5.712, 8.999, 18.422], [3.737, 5.939, 19.735], [8.306, 3.556, 14.353], [9.037, 2.485, 20.308], [1.228, 3.37, 15.989], [0.011, 2.537, 18.216], [3.777, 0.936, 21.907], [2.019, 8.574, 23.917], [3.801, 0.918, 19.78], [6.6, 2.149, 15.197], [7.267, 0.936, 21.908], [0.272, 3.656, 22.094], [5.516, 8.577, 23.923], [2.023, 4.77, 22.382], [9.02, 6.133, 23.862], [5.522, 3.33, 23.909], [5.542, 3.528, 17.37], [9.492, 1.515, 15.862], [8.942, 5.768, 13.488], [3.792, 9.914, 18.32], [1.746, 9.032, 16.293], [6.188, 4.505, 14.713], [0.909, 9.156, 14.016], [2.173, 2.222, 19.554], [5.88, 10.106, 14.745], [1.417, 0.631, 15.212], [1.672, 3.122, 11.706], [3.694, 1.078, 13.814], [6.99, 3.329, 14.711], [4.809, 4.758, 14.566], [1.386, 9.757, 15.196], [8.693, 4.305, 13.151], [7.769, 2.477, 18.119], [8.174, 6.87, 15.974]]}, "structure_after_r2SCAN": {"cell_angstrom": [10.5, 10.5, 29.0], "elements": "O O Si O O O O O O Si Si O Si Si Si O O O Si O O O Si O O O Si Si O O Si O O O Si O Si O O Si O O O O O Si O Si O Si Si O O Si Si Si O O O O O Si O O O O Si Si O O O O Hf O O Hf Hf O O Hf O O O Hf O O O O O O O O O Hf O O O Hf Hf O O Hf O Hf O O Hf O Hf O Hf O O O Hf O Hf Hf O O O O O Hf Hf O Hf Hf Hf Hf O O O O O O Hf O O O O Hf O O Ra Ra O O O O O O Ra O O O B B B B O Ra", "tags": "011110111000001011111011111000010110111000100010011000110110111011010101211221211111222112112222112221111222212121111222221121121111112211222222111111111111111111", "positions_angstrom": [[4.499, 5.243, 7.902], [2.121, 2.407, 9.259], [6.246, 3.938, 11.506], [4.265, 6.054, 14.148], [4.05, 7.547, 11.93], [5.368, 9.921, 7.731], [7.504, 4.545, 12.234], [7.633, 10.579, 11.488], [-0.047, 7.156, 9.346], [0.792, 3.009, 8.552], [7.914, 2.068, 6.278], [8.447, 5.785, 8.411], [2.76, 0.124, 5.537], [0.438, 2.083, 5.767], [8.848, 6.988, 9.492], [2.792, 8.955, 5.124], [0.585, 5.431, 11.114], [8.444, 8.607, 9.801], [1.022, 6.84, 10.522], [8.283, 6.326, 10.832], [10.172, 10.034, 11.564], [0.823, 3.657, 5.382], [3.838, 7.672, 10.292], [5.984, 1.03, 9.711], [6.445, 6.978, 12.87], [9.688, 3.688, 12.53], [3.592, 0.664, 12.37], [3.788, 9.513, 7.925], [1.086, 4.467, 7.833], [6.609, 2.054, 5.272], [2.963, 7.455, 5.955], [2.483, 6.897, 9.875], [4.731, 3.863, 5.647], [6.291, 2.36, 11.893], [4.778, 5.085, 9.462], [4.02, 1.155, 5.119], [2.77, 2.983, 10.608], [1.034, 7.894, 11.733], [5.042, 6.659, 9.845], [8.201, 5.135, 6.954], [9.337, 1.757, 5.524], [6.716, 5.608, 6.385], [3.704, 1.882, 11.294], [8.079, 3.522, 6.982], [2.84, 0.066, 7.156], [6.01, 0.874, 8.147], [6.089, 4.197, 9.897], [5.057, 2.26, 5.805], [9.622, 5.495, 6.184], [0.179, 3.889, 11.3], [6.237, 0.863, 11.275], [3.342, 8.028, 7.432], [1.396, 0.926, 5.077], [5.08, 5.308, 6.372], [0.963, 9.376, 12.358], [8.0, 6.732, 12.372], [7.493, 1.018, 7.468], [2.316, 10.223, 12.012], [5.027, 4.88, 12.088], [1.676, 6.366, 5.972], [3.507, 4.335, 10.131], [4.929, 6.401, 12.712], [10.251, 3.267, 9.802], [4.261, 6.503, 5.574], [3.781, 9.156, 9.579], [8.496, 8.302, 12.463], [0.707, 5.04, 6.321], [8.704, 9.375, 11.257], [0.707, 1.94, 7.349], [5.503, 8.449, 16.54], [5.08, 1.998, 7.418], [5.091, 10.488, 12.057], [8.622, 4.884, 22.329], [5.149, 10.277, 20.24], [6.748, 10.534, 18.152], [3.371, 2.297, 23.434], [6.871, 2.298, 23.436], [2.987, 4.984, 18.054], [5.12, 6.246, 23.809], [1.42, 9.187, 18.298], [1.521, 10.317, 20.16], [7.249, 8.046, 18.854], [3.787, 3.804, 14.87], [8.589, 9.451, 18.22], [-0.133, 9.02, 22.053], [8.623, 3.442, 23.858], [3.37, 9.02, 22.05], [-0.125, 5.135, 18.187], [8.453, 9.423, 16.273], [3.374, 6.298, 21.85], [2.996, 2.169, 17.218], [5.007, 2.201, 19.537], [6.865, 9.018, 22.051], [8.615, 10.132, 22.336], [6.868, 6.3, 21.85], [8.616, 0.998, 23.808], [1.567, 5.082, 20.261], [0.09, 6.41, 19.695], [5.118, 10.136, 22.339], [6.875, 3.77, 22.042], [1.62, 3.439, 23.852], [-0.102, 1.319, 19.77], [7.248, 5.303, 18.101], [8.692, 3.896, 18.797], [8.654, 5.462, 20.222], [-0.129, 6.3, 21.849], [5.123, 4.886, 22.327], [5.119, 1.001, 23.815], [-0.133, 7.543, 23.439], [8.625, 10.485, 20.11], [3.369, 7.544, 23.439], [-0.115, 10.579, 18.13], [8.615, 8.688, 23.863], [5.14, 5.045, 20.195], [2.529, 2.244, 15.341], [1.912, 7.47, 19.292], [6.688, 6.337, 19.717], [-0.131, 2.296, 23.432], [1.618, 6.244, 23.805], [3.373, 3.768, 22.04], [1.619, 0.997, 23.806], [-0.133, 1.049, 21.849], [4.851, 7.342, 19.279], [6.857, 1.351, 19.714], [6.865, 7.544, 23.44], [10.049, 8.044, 18.641], [1.493, 3.636, 17.93], [1.618, 10.131, 22.334], [5.298, 9.063, 18.342], [3.345, 6.036, 19.686], [8.213, 3.769, 14.398], [8.669, 2.579, 20.3], [1.061, 3.391, 15.953], [-0.342, 2.637, 18.177], [3.376, 1.049, 21.851], [1.618, 8.687, 23.861], [3.422, 1.027, 19.692], [6.545, 2.295, 15.192], [6.866, 1.05, 21.852], [-0.129, 3.769, 22.038], [5.116, 8.691, 23.868], [1.622, 4.883, 22.327], [8.619, 6.246, 23.807], [5.121, 3.444, 23.854], [5.216, 3.689, 17.389], [9.33, 1.641, 15.81], [8.899, 5.886, 13.43], [3.381, 9.977, 18.292], [1.399, 9.027, 16.287], [6.038, 4.629, 14.75], [0.804, 9.203, 13.955], [1.77, 2.315, 19.564], [6.078, 10.197, 14.825], [1.256, 0.647, 15.21], [1.593, 3.19, 11.704], [3.624, 1.086, 13.906], [6.89, 3.484, 14.734], [4.637, 4.773, 14.56], [1.186, 9.775, 15.175], [8.623, 4.433, 13.162], [7.421, 2.538, 18.107], [7.87, 6.819, 15.932]]}, "run_times": ["melt and quench of 2 cells with the learned potential PET-MAD, 64 runs (162 atoms): 3,363 to 5,382 s each on 4 vCPUs (AMD EPYC).", "r²SCAN relaxation, 128 runs (162 atoms): 277 to 1,927 s each on 16 vCPUs (AMD EPYC, Intel Xeon).", "HSE06 single point, 4 runs (162 atoms): 402 to 919 s each on 16 vCPUs (AMD EPYC, Intel Xeon)."]}